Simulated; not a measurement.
{"step": "RhCl3* + Si* → RhCl2* + SiCl*", "covered_by": "Si*, 10 in the cell, or 9.9 a nm²", "face": "Rh(111)", "about": "Part of a network of reactions for the thermal atomic layer deposition of Rh on itself. The slab was cut from the crystal at rev-vdW-DF2's lattice (a = 3.811 Å), and is 6.6 Å thick, with its lowest 50% of atoms held. In rev-vdW-DF2's tests of this slab with Cl, CO and an adatom, a finer k-mesh than the energies' moved an energy of adsorption by up to 0.01 eV (0.6%), a wider cell (where the site was the same) by 0.04 eV (2.1%), and more held layers by 0.06 eV (3.0%), where the percentages are of those energies' mean size. The clean slab has no moment in rev-vdW-DF2, but r²SCAN+rVV10 has a magnetic state that is 3 meV an atom lower, which isn't used.", "method": "Plane-wave PAW DFT in our DFT code. rev-vdW-DF2 made the structures and vibrations, from starts that learned potentials proposed, and r²SCAN+rVV10, optB88-vdW and RPBE are single points on those structures. optB88-vdW is close kin to rev-vdW-DF2, so their agreement shows little. RPBE has no dispersion, so it binds large fragments too weakly, to the slab and to each other. A star marks what is adsorbed. Energies are electronic, with no zero-point energy unless they say so. PET-MAD ran with D3 dispersion. The slab is Rh64, with its lowest 32 atoms held, in a cell of 1.01 nm² by 25 Å, with a dipole correction. Its k-mesh is 2×2 shifted for structures and 3×3 shifted for energies, which are extrapolated from a Gaussian smearing of 0.2 eV. Each energy had a search for lower electronic states. rev-vdW-DF2's also tested for a magnet, and the other methods have spin only where it found one. In a bond or a structure the slab's atoms are marked (s) and the layer's (l), and z is from the slab's highest atom under the layer alone. Atoms count as bonded within 1.22 times the sum of their covalent radii plus 0.1 Å, and hollows of different stacking aren't told apart. Wavenumbers are with the slab held still, so by the reduced mass the stretch of a bond to one of its atoms is too low, by up to about half where that atom is much the lighter. The layer is held still too, so the stretch of a heavy atom's bond to one of its light atoms can be several times too low. The layer serves as the surface. Its atoms stay near their places in the lowest arrangement found in which all touch the slab, and none of the slab's moves by over about 1.8 Å. Each energy is taken against that layer alone. Whatever the equation names is added to the whole layer. Whether such a layer would form, or last at a process's temperature, isn't tested here. Each reactant and product is at its lowest found, in a cell of its own with the whole layer.", "the_layer_alone_in_rev-vdW-DF2": {"copies_by_their_bonds": {"Si to 3 Rh": 10}, "contacts_of_bonding_length_between_copies": {"Si–Si": 10}}, "search": "The learned potential PET-MAD began 18 scans and 40 guesses with the bonds half made, and refined the lowest. DFT tried 2 of its lowest paths, and a lower one may exist. Moves between sites are taken to be faster than the step.", "known_errors": ["Against 15 barriers of small molecules on Ru, Rh, Ir and NiAl, derived from measurements (three are those of functionals that match molecular beams, one of them RPBE), the mean absolute error was 0.41 eV (46% of the mean size) in rev-vdW-DF2, 0.50 (55%) in r²SCAN+rVV10, 0.35 (39%) in optB88-vdW and 0.16 (18%) in RPBE. On average rev-vdW-DF2 put the 7 from the gas 0.56 eV (77%) too low, the 5 splittings on the surface 0.29 eV (31%) too low and the 3 recombinations 0.28 eV (22%) too high. In rev-vdW-DF2, 29 differences between them of over 0.2 eV (0.87 on average) were 58% off, and 86% had the right sign. So rev-vdW-DF2 missed our pass mark (0.2 eV and 25%, with differences under 50% off and 85% right in sign). RPBE met it. Trends between faces are barely tested. No measured case had a halogen, a precursor or a large ligand, or was on Mo or a silicide.", "In all 26 whole reactions that were checked against tabulated enthalpies (of metal halides, carbonyls and RuO₄), all four methods put the way from the gaseous precursor to the film too far uphill, by a mean 1.6 to 1.9 eV a molecule (47% to 57% of the mean size). Their spread doesn't show this error, and how it's shared among the steps is unknown.", "That check is of clean faces. Among spectators only two values were checked, water's binding among O on Ru and CO's barrier to burning among O on Rh (with 0.44 of a layer, against the measured 0.5), and the mean absolute error was 0.18 eV (20% of the mean size) in rev-vdW-DF2, 0.33 (37%) in r²SCAN+rVV10, 0.18 (21%) in optB88-vdW and 0.27 (30%) in RPBE. These are too few for a pass.", "A lower arrangement may exist. A fragment that is no step's reactant has seldom had such a start.", "Of 161 random states and tops on covered faces, a search twice as long from another seed found one lower by over 0.1 eV for 29 (18%), by 1.12 eV at most, and only a higher one for 25. It found one for 1 of the 2 that had none.", "In 14 random cases with no spin in the narrower cells, VASP's r²SCAN+rVV10 gave the saddles' heights over their two ends within 0.008 eV of this program's on average (1.0% of their mean size), and 0.04 eV at worst."], "outcome": "The top is a saddle that was converged on DFT's forces, with a negative curvature along its mode. DFT relaxations from its two sides gave the structures before and after it. Those could stop at 0.05 eV/Å, so either may be a shelf and no true minimum.", "top_above_the_reactants_eV": {"covered": {"rev-vdW-DF2": 0.51, "r²SCAN+rVV10": 0.57, "optB88-vdW": 0.56, "RPBE": 0.48, "range": "0.09 eV, 17% of their mean size (0.06 eV without RPBE)"}}, "rise_of_the_top_from_the_clean_face_eV": {"rev-vdW-DF2": -0.47, "r²SCAN+rVV10": -0.62, "optB88-vdW": -0.27, "RPBE": -0.89, "range": "0.62 eV, 110% of their mean size (0.35 eV without RPBE)", "signs": "agree"}, "rates": {"about": "By transition-state theory, at kT/h over the highest in free energy of the top and the two sides, with no tunnelling, diffusion or count of equivalent paths. Where two fragments meet, a constant is per site, and is to be multiplied by both coverages. The adsorbate's atoms vibrate harmonically on a rigid slab, with imaginary modes and those under 50 cm⁻¹ raised to that, which understates the entropy of what is loosely bound. They leave out the layer's own vibrations and the entropy of its arrangements. The products apart have no energy here, so no rise to them is counted.", "°C": [200, 300, 400], "forward": {"rev-vdW-DF2_zero_point_change_to_the_top_eV": 0.0, "rev-vdW-DF2_prefactor_over_the_top_at_300_°C_per_s": "1.2e+12", "log10_rate_constant_per_s": {"rev-vdW-DF2": [6.6, 7.6, 8.3], "r²SCAN+rVV10": [6.0, 7.1, 7.8], "optB88-vdW": [6.1, 7.1, 7.9], "RPBE": [7.0, 7.9, 8.5], "range": [1.0, 0.8, 0.7], "range_without_RPBE": [0.6, 0.5, 0.5]}}}, "in_rev-vdW-DF2": {"apart": {"RhCl3*": "Rh to 1 Rh and 4 Si; Cl to 1 Si (×3)", "Si*": "Si to 3 Rh and 2 Si"}, "along_the_path": {"before": {"eV_against_the_top_on_the_structures_mesh": -0.29, "parting_Rh1–Cl3_Å": 2.68, "forming_Cl3–Si5_Å": 3.54, "bonded": "Rh to 1 Rh and 4 Si; Cl to 1 Si (×3); Si to 3 Rh and 2 Si"}, "top": {"eV_against_the_top_on_the_structures_mesh": 0.0, "parting_Rh1–Cl3_Å": 3.21, "forming_Cl3–Si5_Å": 2.53, "bonded": "Rh to 4 Si; Cl to 1 Si (×3); Si to 3 Rh and 2 Si"}, "after": {"eV_against_the_top_on_the_structures_mesh": -0.46, "parting_Rh1–Cl3_Å": 3.91, "forming_Cl3–Si5_Å": 2.08, "bonded": "Rh to 4 Si; Cl to 1 Si (×2); Si to 3 Rh and 2 Si"}}, "at_the_top": {"bonds_to_the_slab_Å": {"Rh1–Si(l)": [2.33, 2.35, 2.4, 2.45], "Cl2–Si(l)": [2.17], "Cl3–Si(l)": [2.43], "Cl4–Si(l)": [2.19], "Si5–Rh(s)": [2.35, 2.4, 2.48], "Si5–Si(l)": [2.48, 2.77]}, "own_bonds_Å": {"Rh1–Cl2": 2.65, "Rh1–Cl4": 2.68, "Cl3–Si5": 2.53}, "bader_charge_e": -1.84, "bader_charges_e": {"Rh1": -0.63, "Cl2": -0.66, "Cl3": -0.61, "Cl4": -0.66, "Si5": 0.71}, "work_function_eV": {"the_layer_alone": 5.16, "with_it": 5.05}, "wavenumbers_cm-1": "94i 63 73 86 99 117 129 142 172 182 197 242 265 276 297", "structure_Å": "Rh1 0.00 0.00 3.13; Cl2 -1.77 1.81 3.91; Cl3 -1.27 -2.89 3.70; Cl4 2.00 1.62 3.87; Si5 -0.06 -4.06 1.80; Si(l) -1.34 1.56 1.80; Si(l) 1.32 1.49 1.79; Si(l) 1.37 -1.33 1.75; Si(l) -1.40 -1.34 1.83; Rh(s) 1.34 -4.57 -0.07; Rh(s) -0.05 -2.26 0.09; Rh(s) -1.41 -4.58 -0.05; Si(l) 1.10 -6.25 1.89; Si(l) 2.68 -3.65 1.83"}}, "notes": ["The equation's Si* is a further atom on the whole layer, which is often bound more weakly than the layer's own, and its coverage isn't the layer's. Handing the same piece to the layer's own atoms is another step, the plain splitting."], "doubts": ["Some of these results are doubtful; see the notes after them."], "notes_on_the_results": {"doubts": ["On PET-MAD 100 of 112 starts of RhCl3* broke up, so it may split as it lands. Its state is only the lowest that stayed whole."]}, "run_times": ["a search for a fragment's layers with the learned potential PET-MAD (84 atoms): 1,274 s on 16 vCPUs (AMD EPYC).", "anneals by molecular dynamics, and relaxations with a learned potential, and not DFT (74 atoms): 108 s on one shared H100.", "relaxations with a learned potential, and not DFT (74 atoms): 1 s on one shared H100.", "rev-vdW-DF2 relaxation of a slab in our DFT code, 5 runs (74 atoms): 38 to 71 s each on 16 vCPUs (AMD EPYC).", "rev-vdW-DF2 single point on a slab in our DFT code, with a search for lower electronic states, 4 runs (74 to 79 atoms): 53 to 422 s each on 16 vCPUs (AMD EPYC, Intel Xeon).", "a search for a fragment's poses with the learned potential PET-MAD (78 atoms): 1,258 s on 16 vCPUs (AMD EPYC).", "a search for a step's saddles with the learned potential PET-MAD (79 atoms): 1,357 s on 16 vCPUs (AMD EPYC).", "rev-vdW-DF2 search for a saddle and its ends in our DFT code, with the learned potential PET-MAD choosing the steps, 4 runs (79 atoms): 199 to 1,858 s each on 16 vCPUs (AMD EPYC, Intel Xeon).", "r²SCAN+rVV10 single point on a slab in our DFT code, with a search for lower electronic states, 2 runs (74 to 79 atoms): 290 to 292 s each on 16 vCPUs (Intel Xeon).", "optB88-vdW single point on a slab in our DFT code, with a search for lower electronic states, 2 runs (74 to 79 atoms): 54 to 72 s each on 16 vCPUs (Intel Xeon).", "RPBE single point on a slab in our DFT code, with a search for lower electronic states, 2 runs (74 to 79 atoms): 75 to 170 s each on 16 vCPUs (Intel Xeon).", "rev-vdW-DF2 force constants of an adsorbate by finite differences in our DFT code (79 atoms): 366 s on 16 vCPUs (AMD EPYC)."]}